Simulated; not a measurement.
{"formula": "LaCuOSe", "space_group": "P4/nmm", "property": "spin–orbit splittings at the band edges", "method": {"name": "r²SCAN with spin–orbit coupling", "program": "dft", "known_error": "In our tests on 11 semiconductors with no atom heavier than tellurium, r²SCAN's split-off energies were typically 5% under the measured ones (in Carrier and Wei, arXiv:cond-mat/0403409), while its gaps are usually too narrow, and its spin splittings have had only one test against measurement (Sakano et al., arXiv:1205.3005)."}, "notes": ["The bands, and so the gap, were made self-consistent with spin–orbit coupling, with no atom moved.", "The crystal has an inversion, which with time reversal keeps every level twofold, so no band's spins are split.", "The remaining notes are on the crystal's structure and ground state.", "r²SCAN puts Cu's and Ag's filled d levels too high, so such a compound's gap is typically 0.6 to 1.1 eV too narrow, and can close."], "structure": {"origin_choice": 2, "cell": {"a": 4.057, "c": 8.819}, "sites": [["La", "2c", 0.25, 0.25, 0.3597], ["Cu", "2a", 0.75, 0.25, 0], ["O", "2b", 0.75, 0.25, 0.5], ["Se", "2c", 0.25, 0.25, 0.8331]], "relaxed_in": "r²SCAN", "starting_structure": "a measured one from the Crystallography Open Database"}, "values": {"r²SCAN_gap_without_the_coupling_eV": 1.84, "r²SCAN_gap_with_the_coupling_eV": 1.79, "valence_top_at": "Γ", "conduction_bottom_at": "Γ", "valence_spin_splitting_meV": 0, "valence_spin_splitting_coefficient_α_eV_Å": 0, "conduction_spin_splitting_meV": 0, "conduction_spin_splitting_coefficient_α_eV_Å": 0}, "measured": ["The measured band gap is 2.89 eV, the peak of the free exciton's emission, at 300 K, by photoluminescence, on an epitaxial film, taken here to be of the form with space group P4/nmm (Hiramatsu et al., Journal of Applied Physics, 2003).", "A measured gap includes the effects of vibrations and of spin–orbit coupling, which usually narrow it, and an optical one is lower again by the exciton's binding. Where the gap is indirect, a value that isn't said to be direct or indirect may be the lowest direct gap.", "Measured: band gap 2.8 eV (direct).", "Measured: band gap 2.82 eV."], "ground_state": {"method": "r²SCAN", "program": "dft", "energy_above_hull_meV_per_atom": 0, "magnetic_order": "none"}, "notes_on_the_results": {"notes": ["Without the coupling, neither edge is a threefold level that lies clear of the other bands, so no split-off energy is given."]}, "run_times": {"this_property": ["r²SCAN+SOC single point with band energies (8 atoms, 64 k-points, with a search for the band edges): 35 s on 16 vCPUs (AMD EPYC)."]}}